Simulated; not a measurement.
{"formula": "PdVSe4", "space_group": "Cm", "property": "one free layer's structure and bands, and the energy to peel it off the crystal", "method": {"name": "r²SCAN+rVV10, with HSE06 for the gap that is marked so", "program": "dft", "known_error": "Layers with moments or a Hubbard U are all but untested against measurement, and in our tests of r²SCAN+rVV10 on others its exfoliation energies lay within the wide scatter of measurements for three crystals and 35% under the one measurement for a fourth, the gaps of 11 monolayers were on average a fifth narrower than tunnelling spectra give on a substrate (which itself narrows them), and the ionisation energies of three dichalcogenides were within 0.15 eV of the usual values on a substrate, so that with the narrow gaps their affinities came out 0.4 to 0.6 eV too large, while wide-gap BN's ionisation energy was 1.5 eV too small. Those tests were all without HSE06."}, "notes": ["X lies along the layer's a, and Y along its b.", "Here k is in the reciprocal vectors of the layer's cell.", "The layer is polar, so its ionisation energies and affinities are for its lower face and then its upper one, by the heights in its structure.", "The layer's values leave out spin–orbit coupling.", "The free layer keeps the order of spins that it has within the crystal, and no other was tried.", "The shortest contact between the crystal's layers is Se–Se.", "The layer was relaxed with about 14 Å of vacuum between its images, keeping its symmetry, and wasn't tested for distortions or unstable vibrations. Its cell is converged to about 0.3% by its stress, with any steps made between relaxations in fixed cells.", "The space group and the ground state are the bulk crystal's, as are the sizes of the errors in the later notes, though their warnings about the method hold for the layer too.", "The remaining notes are on the crystal's structure and ground state.", "Without a U, r²SCAN+rVV10 can turn an insulating sulfide or selenide with moments into a metal, as r²SCAN did GaV₄S₈ in our tests, though most such metals had no gap in HSE06 either.", "r²SCAN+rVV10 can give a metal moments that are too large, or that the real one lacks, and can choose the wrong order."], "caution": "Some of these results are doubtful; see the notes after them.", "values": {"exfoliation_energy_meV_per_Å2": 22.8, "exfoliation_energy_meV_per_atom": 81, "exfoliation_energy_from_a_better_stacking_meV_per_Å2": 23.2, "layer_band_gap_eV": 0.14, "layer_gap_is_direct": false, "layer_least_direct_gap_within_one_spin_eV": 0.25, "layer_valence_top_at": "a point near k = (0.26, 0.5)", "layer_conduction_bottom_at": "X", "layer_band_gap_hse06_eV": 0.5, "layer_ionisation_energy_eV": [5.51, 5.43], "layer_electron_affinity_eV": [5.37, 5.29], "layer_step_in_vacuum_level_eV": 0.08, "layer_magnetic_order": "ferromagnetic", "layer_net_moment_μB_per_formula_unit": 1.0, "layer_thickness_between_outermost_nuclei_Å": 3.31, "layer_strain_when_freed_percent": {"least": -0.3, "greatest": -0.1}, "layer_spacing_in_the_crystal_Å": 6.04, "shortest_contact_between_layers_Å": 3.52}, "structure": {"free_layer": {"layer_group_in_its_standard_setting": "pm11", "cell": {"a": 3.554, "b": 5.94, "gamma": 90.0}, "columns": ["element", "x", "y", "height_Å", "moment_within_its_sphere_μB"], "atoms": [["Pd", 0.0, 0.0744, 0.036, 0.01], ["V", 0.5, 0.6465, -0.034, 1.14], ["Se", 0.0, 0.7499, -1.655, -0.1], ["Se", 0.5, 0.2674, -1.264, -0.03], ["Se", 0.0, 0.4364, 1.308, -0.06], ["Se", 0.5, 0.9229, 1.655, -0.06]], "relaxed_in": "r²SCAN+rVV10"}, "bulk_crystal": {"cell": {"a": 12.286, "b": 3.566, "c": 5.946, "beta": 100.77}, "sites": [["Pd", "2a", 0, 0, 0], ["V", "2a", 0.496, 0, 0.5715], ["Se", "2a", 0.1058, 0, 0.4025], ["Se", "2a", 0.3923, 0, 0.152], ["Se", "2a", 0.6347, 0, 0.904], ["Se", "2a", 0.8618, 0, 0.62]], "relaxed_in": "r²SCAN+rVV10", "starting_structure": "a calculated one from the Alexandria database"}}, "ground_state": {"method": "r²SCAN+rVV10", "program": "dft", "energy_above_hull_meV_per_atom": 51, "magnetic_order": "ferromagnetic"}, "notes_on_the_results": {"notes": ["By an estimate from runs of rigid layers, the crystal would gain 0.4 meV/Å² by sliding its layers to another stacking.", "The edges of the layer's gap belong to opposite spins.", "Where the edges lie is less sure than the gap, since other valleys may come close.", "In HSE06, by the DFT code, at the same positions and without spin–orbit coupling or a dipole correction, the layer's gap is 0.50 eV. The crystal's gap in HSE06 is 0.06 eV.", "r²SCAN can give a metal moments that the real one lacks, so the layer's may be false, and so may the gap that it has with them."]}, "run_times": {"this_property": ["r²SCAN+rVV10 single point, 11 runs (6 atoms, spin-polarised): from 23 s (160 k-points, cell with vacuum) to 1.9 min (1,760 k-points) on 16 vCPUs (AMD EPYC), summing to 16 min.", "r²SCAN+rVV10 single point (6 atoms, 54 k-points, spin-polarised, cell with vacuum): 22 s on 4 vCPUs (Intel Xeon).", "r²SCAN+rVV10 relaxation in a fixed cell, 4 runs (6 atoms, 160 k-points, spin-polarised, cell with vacuum): from 24 s (4 steps) to 30 s (6 steps) on 16 vCPUs (AMD EPYC), summing to 1.8 min.", "r²SCAN+rVV10 single point with band energies, 3 runs (6 atoms, 54 k-points, spin-polarised, cell with vacuum): from 19 s (bands at 116 k-points) to 19 s (bands at 24 k-points) on 16 vCPUs (AMD EPYC), summing to 57 s.", "HSE06 single point with band energies, 7 runs (6 atoms, spin-polarised): from 54 s (18 k-points, bands at 9 k-points, cell with vacuum) to 87 s (128 k-points, bands at 14 k-points) on 16 vCPUs (AMD EPYC), summing to 8.1 min.", "PBEsol+U single point, 4 runs (6 atoms, spin-polarised): from 7 s to 9 s (both of those: 12 k-points, cell with vacuum) on 4 vCPUs, summing to 31 s.", "PBEsol+U search for the lowest filling of the orbitals, 2 runs (6 atoms, spin-polarised, light settings): 34 s (12 k-points, cell with vacuum) and 34 s (25 k-points) on 4 vCPUs (AMD EPYC).", "Together these used 7.2 vCPU-hours."]}}